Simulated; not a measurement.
{"formula": "WPt9In2", "space_group": "P4/mmm", "property": "magnetic moments under pressure", "method": {"name": "r²SCAN, from cells of slightly less and more volume with the shape and atoms relaxed, at 0 K", "program": "dft", "known_error": "In our tests of r²SCAN on three strongly magnetic metals, the net moment's fall with pressure was within 12% of the measured one in two of them, but three times too small in YFe₂, and in 29 crystals whose d ln m/d ln V was 1 or more, another meta-GGA found no magnetic order in half, and typically differed by a factor of two in the rest."}, "notes": ["The values leave out spin–orbit coupling."], "caution": "The crystal's structure or ground state is in some doubt; see the notes after the results.", "structure": {"cell": {"a": 3.988, "c": 11.996}, "sites": [["W", "1a", 0, 0, 0], ["Pt", "1c", 0.5, 0.5, 0], ["Pt", "2e", 0, 0.5, 0.5], ["Pt", "2h", 0.5, 0.5, 0.3283], ["Pt", "4i", 0, 0.5, 0.156], ["In", "2g", 0, 0, 0.3351]], "relaxed_in": "r²SCAN", "starting_structure": "a calculated one from the Alexandria database"}, "values": {"log_moment_slope_with_log_volume": null, "hydrostatic_bulk_modulus_GPa": 235}, "ground_state": {"method": "r²SCAN", "program": "dft", "energy_above_hull_meV_per_atom": 0, "magnetic_order": "antiferromagnetic", "kind_of_order_is_decided_in_this_method": false}, "notes_on_the_results": {"notes": ["With 2% less and more volume (steps of 0.02 in ln V), and the shape and atoms relaxed, in the same magnetic order, the pressure changes by +4.96 and −4.43 GPa, which is a bulk modulus of 235 GPa. Each 1% of volume changes a by 0.31% and c by 0.38%.", "The moments are too weak for a slope, at 0.028 μB per atom. From the squeezed cell to the stretched one, the integral of the spin density's size is 0.026, 0.028 and 0.030 μB per atom.", "The remaining notes are on the crystal's structure and ground state.", "The magnetic order is undecided, since the lowest states are too close to rank with confidence. DFT often gives a metal weak moments that the real one lacks, so this one's may not be real."]}, "run_times": {"this_property": ["r²SCAN relaxation in a fixed cell, 5 runs (24 atoms, 324 k-points, spin-polarised): from 68 s (2 steps) to 2.4 min (3 steps) on 16 vCPUs (Intel Xeon), summing to 9.7 min."]}}